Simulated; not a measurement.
{"formula": "TlPbBr2Cl", "space_group": "Cmcm", "property": "relaxed structure and formation energy", "method": {"name": "r²SCAN+rVV10", "program": "dft"}, "notes": ["A learned potential took the relaxation's first steps, and DFT finished it. No distortion of lower symmetry was looked for, except any that an order of spins or orbitals brings, so the crystal may be unstable against one.", "The values with spin–orbit coupling rest on a further run, with no atom moved. All the others leave it out. In our tests on four compounds of Pb, formation energies lay 0.12 eV per atom below measured enthalpies on average without the coupling, and 0.03 below with it.", "The hull is built from a list of measured and predicted phases of these elements, in the same method. Most of those were relaxed by a learned potential and then loosely by DFT, which in a few left the potential's cell as it was.", "Without spin–orbit coupling, which lowers free atoms of Tl, Pb, Bi and Po, the cohesive energy is too high.", "The formation energy is relative to hcp Tl, fcc Pb, solid Br₂ and Cl₂ molecules.", "Our list of phases has no other structure of this formula, so none was compared.", "Without spin–orbit coupling, the gap in r²SCAN+rVV10 of a halide of Tl or Pb is typically about 10% too narrow.", "With spin–orbit coupling a gap in r²SCAN+rVV10 is usually too narrow, so it needn't be nearer the real one than the gap without."], "values": {"formation_energy_eV_per_atom": -1.131, "energy_above_hull_meV_per_atom": 19, "cohesive_energy_eV_per_atom": 3.08, "band_gap_eV": 2.97, "gap_is_direct": false, "least_direct_gap_eV": 3.04, "density_g_per_cm3": 6.18, "volume_Å3_per_atom": 32.62, "magnetic_order": "none", "formation_energy_with_spin_orbit_eV_per_atom": -1.037, "band_gap_with_spin_orbit_eV": 2.38, "least_direct_gap_with_spin_orbit_eV": 2.38, "dimensions_of_bonding": 3, "is_polar": false, "nearest_neighbours_Å": {"Pb–Cl": 2.86, "Pb–Br": 3.03, "Tl–Cl": 3.16}, "neighbours": {"Tl": "2 Cl at 3.16 Å and 6 Br (4 at 3.42 and 2 at 3.53 Å)", "Pb": "2 Cl at 2.86 Å and 4 Br at 3.03 Å [PbCl₂Br₄ octahedron, angles 86 to 94°]", "Br": "2 Pb at 3.03 Å (92° apart) and 3 Tl (2 at 3.42 and 1 at 3.53 Å)", "Cl": "2 Pb at 2.86 Å (136° apart) and 2 Tl at 3.16 Å"}, "lowest_mixture_of_other_formulas": [{"formula": "Tl3PbBr5", "space_group": "P2_12_12_1", "share_of_atoms": 0.54, "formation_energy_eV_per_atom": -1.0, "structure_is_from": "the Materials Project"}, {"formula": "PbBrCl", "space_group": "Pnma", "share_of_atoms": 0.3, "formation_energy_eV_per_atom": -1.278, "structure_is_from": "the Materials Project"}, {"formula": "TlPb2Cl5", "space_group": "P2_1/c", "share_of_atoms": 0.16, "formation_energy_eV_per_atom": -1.416, "structure_is_from": "the Materials Project"}], "energy_above_that_mixture_meV_per_atom": 19}, "structure": {"cell": {"a": 4.378, "b": 14.022, "c": 10.629}, "sites": [["Tl", "4c", 0, 0.2609, 0.25], ["Pb", "4a", 0, 0, 0], ["Br", "8f", 0, 0.3568, 0.557], ["Cl", "4c", 0, 0.9238, 0.25]], "relaxed_in": "r²SCAN+rVV10", "before_relaxation": {"source": "a calculated one, made by putting other elements into a structure from the Materials Project or the Crystallography Open Database and relaxing it with the learned potential PET-OMat", "space_group": "Cmcm", "cell": {"a": 4.481, "b": 14.576, "c": 10.853}, "sites": [["Tl", "4c", 0, 0.2679, 0.25], ["Pb", "4a", 0, 0, 0], ["Br", "8f", 0, 0.3617, 0.5558], ["Cl", "4c", 0, 0.9246, 0.25]]}}, "notes_on_the_results": {"notes": ["Through its 6 Br and 2 Cl, Tl shares faces with 2 Tl, edges with 4 Tl and 6 Pb, and corners with 4 Pb. Through its 4 Br and 2 Cl, Pb shares edges with 6 Tl and 2 Pb, and corners with 4 Tl and 2 Pb (Pb–Cl–Pb 136°).", "No moments survive from a start with parallel spins.", "The band gap is indirect, from a point near k = (0.26, 0, 0) to a point near k = (0, 1, 0.13). The least direct gap lies at the zone-boundary point k = (0, 1, 0). Here k is in the reciprocal axes of the conventional cell."], "on_the_method": {"known_error": "On compounds with a large volume per atom in our tests, it missed measured formation enthalpies by 0.06 eV per atom and volumes by 1.7% on average. Its competing phases and elements may have used any of our builds. Put on one zero, their energies agreed within 0.13 meV per atom in nine of ten, but about one magnetic run in fifty ended in another state."}}, "run_times": {"relaxation_and_ground_state": ["The learned potential PET-MAD, first guess at the structure, which DFT may not use (10 atoms): 12 s on 4 vCPUs (AMD EPYC).", "r²SCAN+rVV10 single point, 2 runs (10 atoms): 10 s (24 k-points) and 13 s (45 k-points, spin-polarised) on 4 vCPUs (Intel Xeon).", "r²SCAN+rVV10 relaxation, 2 runs (10 atoms): 7 s (144 k-points, 2 steps) and 8 s (45 k-points, 7 steps) on 16 vCPUs (Intel Xeon).", "r²SCAN+rVV10 single point with band energies (10 atoms, 48 k-points, bands at 53 k-points): 7 s on 16 vCPUs (AMD EPYC).", "r²SCAN+rVV10 single point with band energies, 2 runs (10 atoms, 48 k-points): 10 s (bands at 23 k-points) and 11 s (bands at 18 k-points) on 4 vCPUs (Intel Xeon).", "r²SCAN+rVV10+SOC single point with band energies, 2 runs (10 atoms, 24 k-points): 7 s (bands at 9 k-points) and 14 s (with a search for the band edges over many further k-points) on 16 vCPUs.", "Together these used 15 vCPU-minutes."]}}